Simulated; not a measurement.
{"formula": "CuGaO2", "space_group": "Pna2_1", "property": "dielectric response", "method": {"name": "r²SCAN perturbation theory, at 0 K", "program": "dft"}, "notes": ["In our tests on crystals that have gaps under 1.5 eV and no Pb or Bi, the electronic permittivity was up to 40% off.", "Our six compounds of Cu had electronic permittivities 15 to 38% too high.", "The indices and the reflectance, at normal incidence, hold well below the gap and above the vibrations, and the polarisability is by Clausius and Mossotti's relation. A single permittivity is a mean over directions, and the single index and the reflectance follow from the mean electronic permittivity. The principal indices are listed lowest first, and the birefringence is their spread.", "Tensors have x along a and y in the plane of a and b, and a Born tensor is that of the atom at its site's listed position, with a row for each direction of the field. An element's sites are numbered in the structure's order.", "The listed frequencies are harmonic, at Γ and transverse, with each degenerate set given once. Stability away from Γ wasn't calculated.", "The static permittivity is for a cell that keeps its shape, so it leaves out any part from a piezoelectric strain.", "The remaining notes are on the crystal's structure and ground state.", "r²SCAN binds monovalent Cu in oxides too weakly against divalent Cu and the metal, by about 0.1 eV for each Cu atom in our test against measurement. So it makes Cu₂O unstable against CuO and Cu, though the real one is stable.", "r²SCAN puts Cu's and Ag's filled d levels too high, so such a compound's gap is typically 0.8 to 1.5 eV too narrow, and can close."], "caution": "Some of these results are doubtful; see the notes after them.", "values": {"static_permittivity": 12.1, "electronic_permittivity": 5.69, "ionic_permittivity": 6.37, "refractive_index": 2.38, "principal_refractive_indices": [2.334, 2.395, 2.424], "birefringence": 0.089, "reflectance_below_the_gap": 0.167, "electronic_polarisability_Å3_per_formula_unit": 6.94, "static_permittivity_tensor": [[14.0, 0, 0], [0, 8.43, 0], [0, 0, 13.7]], "electronic_permittivity_tensor": [[5.73, 0, 0], [0, 5.45, 0], [0, 0, 5.87]], "born_charges_e": [{"site": "Cu", "mean": 0.98, "tensor": [[0.82, 0.06, -0.18], [-0.02, 1.23, -0.06], [-0.05, -0.02, 0.89]]}, {"site": "Ga", "mean": 2.96, "tensor": [[3.05, -0.33, 0.09], [-0.08, 2.88, 0.01], [-0.1, -0.28, 2.94]]}, {"site": "O1", "mean": -1.99, "tensor": [[-1.82, 0.08, -0.39], [-0.18, -2.05, -0.28], [-0.15, -0.1, -2.1]]}, {"site": "O2", "mean": -1.95, "tensor": [[-2.05, 0.03, -0.04], [0.35, -2.06, 0.07], [-0.01, -0.1, -1.73]]}], "infrared_active_frequencies_cm-1": [52, 54, 55, 64, 68, 85, 93, 108, 124, 152, 184, 189, 195, 201, 234, 236, 300, 320, 330, 333, 342, 463, 494, 500, 500, 524, 551, 646, 647, 647, 665, 696, 702], "permittivity_that_each_adds": [0.01, 0.48, 0.29, 0.18, 0.0, 0.07, 0.34, 0.16, 0.22, 0.05, 0.0, 0.16, 0.01, 1.31, 0.01, 0.67, 0.41, 0.04, 0.38, 0.0, 0.02, 0.23, 0.04, 0.44, 0.2, 0.19, 0.02, 0.0, 0.15, 0.11, 0.12, 0.04, 0.0], "other_optical_frequencies_cm-1": [46, 69, 86, 118, 160, 226, 291, 324, 481, 539, 658, 692], "highest_polar_longitudinal_frequency_cm-1": 711}, "measured": ["Measured on CuGaO2 (rhombohedral delafossite, R-3m): highest zone-centre phonon 729 cm⁻¹ (Raman spectroscopy)."], "structure": {"cell": {"a": 5.5, "b": 6.618, "c": 5.236}, "sites": [["Cu", "4a", 0.0133, 0.1201, 0], ["Ga", "4a", 0.0799, 0.6229, -0.0384], ["O", "4a", 0.0584, 0.6032, 0.6083], ["O", "4a", 0.1001, 0.1548, 0.5669]], "relaxed_in": "r²SCAN", "starting_structure": "a calculated one from the Materials Project"}, "ground_state": {"method": "r²SCAN", "program": "dft", "energy_above_hull_meV_per_atom": 174, "magnetic_order": "none"}, "notes_on_the_results": {"notes": ["The k-mesh may be coarse for the vibrations. It wasn't refined further, since a small error in their forces would change the static permittivity by under 4%.", "The least direct gap is only 0.65 eV in r²SCAN, whose gaps are usually too narrow, so the electronic permittivity and the figures that follow from it may be too large. In our tests r²SCAN's ε∞ was 7% above measurement in GaAs, but 29% in Cu₂O, whose band edge has d states.", "Of the 6.37 that the ions add to the mean permittivity, 1.31 comes from the vibration at 201 cm⁻¹ (kinetic energy 62% O and 35% Ga) and 0.67 from that at 236 cm⁻¹ (67% O and 32% Ga). The lowest vibration that adds 0.1 or more is at 54 cm⁻¹ (83% Cu and 11% Ga), and adds 0.48. The polar vibrations' mean frequency, weighted by what each adds and taken over inverse squares, is 119 cm⁻¹.", "The lowest optical vibration's kinetic energy is 86% Cu, and the highest one's 100% O.", "The remaining notes are on the crystal's structure and ground state.", "The crystal lies 174 meV per atom above another structure of this formula, one from the Materials Project in space group R-3m."], "on_the_method": {"known_error": "In our tests against measurements, in r²SCAN, electronic permittivities over 5, in transition metals' compounds, were typically 16% too high (12 crystals), and static ones under 20 in those compounds were 13% off (10, mostly measured at room temperature)."}}, "run_times": {"this_property": ["r²SCAN DFPT Γ-point phonons, permittivity and Born charges with their ground state (16 atoms, 200 k-points, further k-points of its own for the field's response): 18 min on 4 vCPUs (Intel Xeon Platinum 8488C)."]}}